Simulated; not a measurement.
{"formula": "GaAs", "space_group": "F-43m", "property": "a dopant's or impurity's charge states, levels and formation energy", "of": {"defect": "interstitial O"}, "series": ["Guests between the atoms in GaAs (F-43m)", "O between the atoms in different crystals"], "results": {"r²SCAN": {"method": {"name": "r²SCAN supercell at one k-point, searched from several starting structures in PBEsol, corrected for its size, and set against HSE06's band edges, with the energies of the states that are stable or nearly so from a larger supercell of 128 atoms at four k-points", "program": "VASP 6.6.1 for the supercells and the alignment of the band edges, and our DFT code for the host's permittivities, gap in HSE06 and competing phases, with our own scripts for the search, the relaxations and the size correction", "known_error": "As it's run here, against 10 measured levels of interstitials (all in Si or Ge), this method was 0.08 eV off on average, or 7% of the gap (18% at worst), where guessing mid-gap is 27% off. Any that it didn't find in the gap (2) count as at its edge. That passed our mark. The tests of the method as it's run here weren't blind: the calculation, and our rules for which values count, were refined after results on those cases had been seen, though nothing was fitted to them. Formation energies were checked only for 8 interstitial 3d metals in Si, and were 0.43 eV (16%) from measured ones on average, and mostly too low.", "formation_energies": "They are VASP's, all raised by 0.07 eV, which is our DFT code's difference from it on single points at a charge of 0, each with its own elements. That is because VASP's PAW files here are lighter."}, "values": {"host_band_gap_in_HSE06_eV": 1.36, "stable_charges": [0, -2], "further_charges_may_be_stable": true, "transition_levels": [{"charges": "0/-2", "above_valence_band_eV": 1.13, "below_conduction_band_eV": 0.22}], "formation_energy_with_fermi_level_at_valence_band_top_eV": {"0": 2.09, "-2": 4.35}, "formation_energy_with_fermi_level_in_mid_gap_eV": 2.09, "growth_for_these_energies": {"favours_the_defect": "most", "chemical_potentials_from_elements_at_0_K_eV": {"O": -2.88}, "in_equilibrium_with": ["elemental As", "solid Ga₂O₃ from the Materials Project"]}}, "bader_charges": {"method": "Bader's partition of r²SCAN's density in our DFT code, on VASP's structures and spins, in units of e. They are usually much smaller than formal charges.", "by_the_cell's_charge": {"0": {"guest": -1.22, "nearest_neighbours": [{"element": "Ga", "count": 1, "mean_charge": 1.05, "in_the_perfect_crystal": 0.77}, {"element": "As", "count": 1, "mean_charge": 0.07, "in_the_perfect_crystal": -0.77}]}, "−2": {"guest": -1.33, "nearest_neighbours": [{"element": "Ga", "count": 4, "mean_charge": 0.97, "in_the_perfect_crystal": 0.77}]}}}, "second_code": {"method": "Our DFT code repeated the stable states in r²SCAN as single points on VASP's structures and spins, with its own PAW files and its own energies of the elements. It then searched each for a lower electronic state, with the spin free and the atoms held. The structures, the band edges, any change in a larger supercell and any hydrogen-like estimate are taken from the first calculation, so those aren't checked.", "levels_above_valence_band": {"(0/−2)": {"VASP_eV": 1.13, "dft_eV": 1.14, "difference_as_percent_of_the_gap": 0.4}}, "formation_energy_from_the_elements_in_mid_gap": {"VASP_eV": -0.86, "dft_eV": -0.79, "difference_as_percent": 7.9}, "search_by_charge": {"0": "It found no state more than 0.05 eV lower.", "−2": "It found no state more than 0.05 eV lower."}}}, "HSE06": {"method": {"name": "HSE06 supercell at one k-point, with the atoms relaxed from where r²SCAN left them after a search in PBEsol, and corrected for its size, with r²SCAN's changes of energy in a larger supercell of 128 atoms at four k-points", "program": "Our DFT code, after the semilocal runs in VASP 6.6.1, with our own scripts for the search, the relaxations and the size correction", "known_error": "As it's run here, against 9 measured levels of interstitials (all in Si or Ge), this method was 0.13 eV off on average, or 12% of the gap (28% at worst), where guessing mid-gap is 26% off. Any that it didn't find in the gap (2) count as at its edge. That missed our pass mark, since it lacked over a fifth of the levels. It gave no value for 1 more. The tests of the method as it's run here weren't blind: the calculation, and our rules for which values count, were refined after results on those cases had been seen, though nothing was fitted to them."}, "values": {"host_band_gap_eV": 1.36, "stable_charges": [0, -2], "further_charges_may_be_stable": true, "transition_levels": [{"charges": "0/-2", "above_valence_band_eV": 1.24, "below_conduction_band_eV": 0.12}]}}, "DD-RSH-CAM": {"method": {"name": "DD-RSH-CAM supercell at one k-point, with the atoms relaxed from where r²SCAN left them after a search in PBEsol, and corrected for its size, with r²SCAN's changes of energy in a larger supercell of 128 atoms at four k-points", "program": "Our DFT code, after the semilocal runs in VASP 6.6.1, with our own scripts for the search, the relaxations and the size correction", "known_error": "As it's run here, against 9 measured levels of interstitials (all in Si or Ge), this method was 0.23 eV off on average, or 20% of the gap (54% at worst), and mostly too high, where guessing mid-gap is 26% off. Any that it didn't find in the gap (2) count as at its edge. That missed our pass mark, since it lacked over a fifth of the levels. It gave no value for 1 more. The tests of the method as it's run here weren't blind: the calculation, and our rules for which values count, were refined after results on those cases had been seen, though nothing was fitted to them."}, "values": {"host_band_gap_eV": 1.57, "stable_charges": [0, -2], "further_charges_may_be_stable": true, "transition_levels": [{"charges": "0/-2", "above_valence_band_eV": 1.23, "below_conduction_band_eV": 0.34}]}}}, "agreement": "The functionals r²SCAN, HSE06 and DD-RSH-CAM agree that this defect can turn negative (an acceptor level), and that it is stable at a charge of 0 and −2. A level counts here however deep it is, and needn't dope the crystal. Further charges may be stable in each. The one level that can be compared is (0/−2): r²SCAN, HSE06 and DD-RSH-CAM put it 83%, 91% and 78% of the way up their gaps, and differ by 13% of the gap. These results aren't independent: the hybrids start from r²SCAN's structures and spins, or from each other's, and try no other charge, and r²SCAN takes HSE06's band edges.", "formation_energy_from_the_elements_in_mid_gap": {"about": "The guest comes from its element at 0 K, and any atom that it replaces returns to its own, so no compound limits their chemical potentials. The Fermi level is in the middle of HSE06's gap, and each method has its own lowest charge there. The elements have r²SCAN's structures and magnetic orders in each method, but for weak moments and moves worth under 0.05 eV, and any change that r²SCAN found in a larger supercell is added in each. Unless it's noted otherwise, the r²SCAN and rev-vdW-DF2 values are VASP's, shifted by our DFT code's difference from it on single points in r²SCAN. The HSE06 value comes from the same code and supercells as its levels, with no dispersion forces. The rev-vdW-DF2 value comes from single points in VASP on r²SCAN's structures and spins, at each charge within 0.5 eV of the lowest in r²SCAN. HSE06's and rev-vdW-DF2's formation energies haven't been checked against measurements.", "r²SCAN": {"program": "VASP, shifted towards our DFT code", "charge": 0, "energy_eV": -0.79}, "HSE06": {"program": "our DFT code", "charge": 0, "energy_eV": -0.58, "by_charge_with_fermi_level_at_valence_band_top_eV": {"0": -0.58, "−2": 1.9}}, "rev-vdW-DF2": {"program": "VASP, shifted towards our DFT code", "charge": 0, "energy_eV": -0.87}, "agreement": {"on_the_sign": "they agree", "spread_eV": 0.29, "spread_as_percent_of_the_mean_size": 39}}, "explaining_quantities": {"about": "These are for the first supercell, and the charges that came out stable, except those whose energy is only an estimate. Each functional relaxes from the last one's structure, and stops once it's predicted to gain under 8 meV more (16 in r²SCAN, after its first step), so distances may be a few hundredths of an Å off its own minimum, or still the last one's. One k-point can split bonds that should be equal, by as much as 6% for a soft centre in a narrow gap, and so a splitting of that size doesn't show a real distortion. A guest's move off its site may be false too. Orbitals are Kohn–Sham ones at the supercell's one k-point, which misses the band edges, and count from that functional's own valence-band top with no correction for the cell's charge, so they aren't transition levels. The nearest atoms needn't all be bonded.", "host_band_edges_on_r²SCAN's_structure_with_the_mean_potentials_aligned": {"r²SCAN": {"valence_band_top_eV": 0.0, "conduction_band_bottom_eV": 0.93}, "HSE06": {"valence_band_top_eV": -0.17, "conduction_band_bottom_eV": 1.19}}, "host_static_permittivity_in_r²SCAN_principal_values": [13.6, 13.6, 13.6], "r²SCAN": {"moments_and_shares": "within VASP's atomic spheres", "by_charge": {"0": {"nearest_atoms_Å": {"As": [1.79, 2.79], "Ga": [1.83, 3.01]}, "largest_move_of_a_host_atom_Å": 0.41, "the_cell's_moment_μB": 0, "highest_filled_orbital": {"eV": -0.2, "percent_on_the_guest": 1}, "lowest_empty_orbital": {"eV": 1.88, "percent_on_the_guest": 0}}, "-2": {"nearest_atoms_Å": {"Ga": [2.06, 2.07, 2.08, 2.11]}, "largest_move_of_a_host_atom_Å": 0.39, "the_cell's_moment_μB": 0, "highest_filled_orbital": {"eV": 0.03, "percent_on_the_guest": 1}, "lowest_empty_orbital": {"eV": 1.89, "percent_on_the_guest": 0}}}}, "HSE06": {"moments_and_shares": "Hirshfeld's and Voronoi's, in our DFT code", "by_charge": {"0": {"nearest_atoms_Å": {"As": [1.76, 2.82], "Ga": [1.81, 3.01]}, "largest_move_of_a_host_atom_Å": 0.42, "the_cell's_moment_μB": 0, "highest_filled_orbital": {"eV": -0.27, "percent_on_the_guest": 1}, "lowest_empty_orbital": {"eV": 2.33, "percent_on_the_guest": 0}}, "-2": {"nearest_atoms_Å": {"Ga": [2.05, 2.06, 2.08, 2.1]}, "largest_move_of_a_host_atom_Å": 0.39, "the_cell's_moment_μB": 0, "highest_filled_orbital": {"eV": -0.07, "percent_on_the_guest": 1}, "lowest_empty_orbital": {"eV": 2.33, "percent_on_the_guest": 0}}}}, "DD-RSH-CAM": {"moments_and_shares": "Hirshfeld's and Voronoi's, in our DFT code", "by_charge": {"0": {"nearest_atoms_Å": {"As": [1.74, 2.83], "Ga": [1.79, 3.01]}, "largest_move_of_a_host_atom_Å": 0.39, "the_cell's_moment_μB": 0, "highest_filled_orbital": {"eV": -0.25, "percent_on_the_guest": 1}, "lowest_empty_orbital": {"eV": 2.4, "percent_on_the_guest": 0}}, "-2": {"nearest_atoms_Å": {"Ga": [2.04, 2.05, 2.06, 2.09]}, "largest_move_of_a_host_atom_Å": 0.4, "the_cell's_moment_μB": 0, "highest_filled_orbital": {"eV": -0.05, "percent_on_the_guest": 0}, "lowest_empty_orbital": {"eV": 2.39, "percent_on_the_guest": 0}}}}}, "structure": {"host": {"relaxed_in": "r²SCAN", "relaxed_by": "our DFT code", "cell": {"a": 5.668}, "sites": [["Ga", "4a", 0, 0, 0], ["As", "4c", 0.25, 0.25, 0.25]], "starting_structure": "a measured one from the Crystallography Open Database"}, "defect_in_r²SCAN": {"supercell_vectors_Å": [[-8.502, 0.0, 8.502], [0.0, 8.502, 8.502], [-8.502, 8.502, 0.0]], "the_16_nearest_atoms_from_the_guest_by_charge_Å": {"0": [["As", 1.27, -0.25, -1.24], ["Ga", -0.62, 1.59, 0.66], ["As", -1.95, 0.07, 1.99], ["Ga", -0.31, -1.5, -2.59], ["Ga", 2.62, -1.5, 0.36], ["As", -1.74, -2.75, -1.03], ["As", 1.06, -2.76, 1.78], ["Ga", -3.16, -1.34, 0.4], ["Ga", -0.37, -1.35, 3.2], ["As", -1.77, 2.86, -1.04], ["As", 1.08, 2.86, 1.81], ["Ga", 2.44, 1.55, -2.4], ["Ga", -0.34, -4.2, 0.37], ["Ga", -3.16, 1.41, -2.44], ["As", -1.75, 0.0, -3.87], ["Ga", 2.48, 1.41, 3.21]], "-2": [["Ga", -1.19, 1.19, -1.19], ["Ga", 1.19, 1.2, 1.19], ["Ga", -1.2, -1.2, 1.2], ["Ga", 1.22, -1.22, -1.22], ["As", 0.0, -2.95, 0.0], ["As", 2.95, 0.0, 0.0], ["As", 0.0, 0.0, -2.96], ["As", -2.96, 0.0, 0.01], ["As", -0.01, 0.0, 2.96], ["As", -0.01, 2.97, 0.01], ["Ga", 4.28, -1.43, 1.43], ["Ga", -1.43, -1.43, -4.28], ["Ga", 1.42, -4.28, 1.43], ["Ga", 1.42, 1.42, -4.29], ["Ga", 4.29, 1.42, -1.42], ["Ga", -1.43, -4.29, -1.42]]}}}, "notes": {"on all the methods": ["Charges from 0 to −2 were calculated, in a supercell of 54 atoms whose images lie 12.0 Å apart. There, at one mean-value k-point, away from Γ, VASP relaxed 29 defect structures with PBEsol, and then, with r²SCAN, the best at each charge that the defect held. A relaxation stops, often at its first step in the second functional, once it is predicted to gain under 4 meV more in the first or 8 meV in the second (16 after its first step), and that gain is counted. One that runs out of steps may have up to 50 meV left. The size correction (after Kumagai and Oba) uses a static permittivity of 13.6. Of the structures in PBEsol, 16 began from random places, at charges of 0 and −2. Where PBEsol left other forms near the best there, the lowest few were relaxed in r²SCAN too. Last, two in PBEsol began from the best structure of a nearby charge. That stage found no clearly lower state that is counted. Since the first supercell's size can decide between close structures, one more of them, at a charge of 0, was relaxed in r²SCAN in a larger one too. No clearly lower state came of that.", "Only its likeliest places and some random ones were calculated, so a lower one may have been missed.", "A guest that takes a host atom's site, and leaves that atom between the others, can count as this defect too, but the search often misses such forms. The values aren't compared with those of the two as separate defects, which may cost less.", "Only the nearest neighbours are listed, so longer bonds may be left out.", "Every value leaves out spin–orbit coupling, which in r²SCAN narrows the host's gap by 0.11 eV (11%).", "The host was relaxed with its symmetry kept. On a coarser k-mesh that both codes took, VASP's gap with the supercell's PAW files differs from our DFT code's in HSE06 by −0.016 eV (−1.2%), and in DD-RSH-CAM by −0.075 eV (−4.7%). The conduction-band bottom is set by our DFT code's gap, so depths below it from VASP's cells would change by as much against VASP's own.", "DD-RSH-CAM's share of exact exchange comes from the electronic permittivity in r²SCAN, and wasn't made self-consistent. Fitted to the screening in the random-phase approximation on r²SCAN's bands, its inverse range is 1.20 Å⁻¹.", "The search can still miss a lower structure. In 91 settled defects of a random sample, twelve further random starting structures at each charge that they held lowered the least energy at some Fermi level by over 0.1 eV in 11, in r²SCAN's first supercell. The median of those falls was 0.4 eV (17% of the gap), and the largest 1.9 eV. Counting unstable charges too, 27 of 424 states fell by over 0.1 eV. This record's values include no such further random structures.", "To scale any error here, 0.1 eV is 7.4% of this crystal's gap in HSE06. The tests and other runs of ours that the methods' notes cite mostly used earlier builds of the programs."], "on r²SCAN": ["Aligned by the mean electrostatic potential, HSE06's valence-band top lies 0.17 eV below r²SCAN's, and its conduction-band bottom 0.25 eV above r²SCAN's, whose gap is 0.93 eV with the supercell's settings. Unless it is said below, a deep level stays put while those edges move, so its depth changes by that edge's shift.", "With r²SCAN, VASP also relaxed the states that are stable or nearly so in a larger supercell, of 128 atoms whose images lie 16.0 Å apart, and corrected them likewise. That changed their energies by +0.37 eV at 0 and −0.07 eV at −2. In that cell they and the perfect crystal were last relaxed with four k-points in place of one, which by itself changed their energies by up to 0.17 eV. The results include those changes, while the structures are the first cell's. Any other charge takes the change of the nearest one that was repeated. Counting from the valence-band top, the first cell alone gave no level in the gap. A still larger cell might move (0/−2) and the formation energy by up to as much again, either way.", "The level (0/−2) takes more than one electron at once, and there the charge −1 lies at most 0.22 eV higher (which is what a free electron adds to the charge of 0), so the size of any negative U isn't known.", "At a charge of −2, it has 4 Ga at 2.06 to 2.11 Å. At a charge of 0, it has 1 As at 1.79 Å and 1 Ga at 1.83 Å.", "From its element at 0 K, whatever else that would form, it costs 2.88 eV less.", "No run was made at a positive charge, since the search stops where PBEsol shows no level of the defect's own for more holes, so such a state isn't ruled out. That near the conduction-band bottom, and at so high a charge, (0/−2) may not lie in the gap at all, given the error of the correction for the cell's size.", "O₂ is taken as no richer than at 1000 K and 1 bar, and all else is at 0 K.", "The level (0/−2) lies inside r²SCAN's own conduction band, and would leave the gap if it moved with that edge to HSE06's.", "The chemical potentials rest on energies at 0 K in r²SCAN, by our DFT code, of the elements, the host and any competing phases, each relaxed within its symmetry and searched for lower magnetic states in small cells. Those phases were picked from lists of known and predicted crystals by earlier calculations and learned potentials' estimates, so one may have been missed. Unmeasured cells that seem to be only the host with a little of the guest weren't counted."], "on HSE06": ["Our DFT code then relaxed the perfect cell and three of the defect's structures in HSE06, on the same lattice. The perfect cell's atoms hardly moved. The valence-band top is the perfect cell's highest level, moved by HSE06's step from its k-point to the true top, and the gap of 1.4 eV is HSE06's by our DFT code.", "At each structure's end our DFT code searched for a lower electronic state, with the net spin free. The atoms were held in that search, so it can miss a state that is lower only once they have moved. For the states that count it found none more than 0.03 eV lower.", "With r²SCAN, VASP also relaxed the states that are stable or nearly so in a larger supercell, of 128 atoms whose images lie 16.0 Å apart, and corrected them likewise. That changed their energies by +0.37 eV at 0 and −0.07 eV at −2. In that cell they and the perfect crystal were last relaxed with four k-points in place of one, which by itself changed their energies by up to 0.17 eV. HSE06 wasn't run in that cell, and its energies at those charges are given the same changes. A still larger cell might move a level by up to as much again, either way. Any other charge takes the change of the nearest one that was repeated.", "As the Fermi level rises through the gap, the defect's charge goes from 0 to −2. (0/−2) lies 1.24 eV above the valence-band top and 0.12 eV below the conduction-band bottom. It takes more than one electron at once (negative U), and there the charge −1 lies 1.06 eV higher. No positive state was found to be stable in the gap.", "Counting from the valence-band top, the study from r²SCAN's energies, in the same gap, has (0/−2) at 1.13 eV.", "At a charge of −2, it has 4 Ga at 2.05 to 2.10 Å. At a charge of 0, it has 1 As at 1.76 Å and 1 Ga at 1.81 Å.", "The defect's own relaxation in HSE06 gained 0.03 eV at 0, 0.49 eV at −1 and 0.02 eV at −2.", "No run was made at a positive charge, since the search stops where PBEsol shows no level of the defect's own for more holes, so such a state isn't ruled out. That near the conduction-band bottom, and at so high a charge, (0/−2) may not lie in the gap at all, given the error of the correction for the cell's size."], "on DD-RSH-CAM": ["Our DFT code then relaxed the perfect cell and three of the defect's structures in DD-RSH-CAM, on the same lattice. The perfect cell's atoms hardly moved. The valence-band top is the perfect cell's highest level, moved by DD-RSH-CAM's step from its k-point to the true top, and the gap of 1.6 eV is DD-RSH-CAM's by our DFT code. DD-RSH-CAM's share of exact exchange falls from 100% at short range to 9% at long range, which is the inverse of the crystal's electronic permittivity, and is half way between at 0.4 Å.", "At each structure's end our DFT code searched for a lower electronic state, with the net spin free. The atoms were held in that search, so it can miss a state that is lower only once they have moved. For the states that count it found none more than 0.03 eV lower.", "With r²SCAN, VASP also relaxed the states that are stable or nearly so in a larger supercell, of 128 atoms whose images lie 16.0 Å apart, and corrected them likewise. That changed their energies by +0.37 eV at 0 and −0.07 eV at −2. In that cell they and the perfect crystal were last relaxed with four k-points in place of one, which by itself changed their energies by up to 0.17 eV. DD-RSH-CAM wasn't run in that cell, and its energies at those charges are given the same changes. A still larger cell might move a level by up to as much again, either way. Any other charge takes the change of the nearest one that was repeated.", "As the Fermi level rises through the gap, the defect's charge goes from 0 to −2. (0/−2) lies 1.23 eV above the valence-band top and 0.34 eV below the conduction-band bottom. It takes more than one electron at once, and there the charge −1 lies at most 0.34 eV higher (which is what a free electron adds to the charge of 0), so the size of any negative U isn't known. No positive state was found to be stable in the gap.", "Counting from the valence-band top, the study from r²SCAN's energies, in HSE06's gap of 1.4 eV, has (0/−2) at 1.13 eV. That puts (0/−2) 0.22 eV below HSE06's conduction-band bottom.", "At a charge of −2, it has 4 Ga at 2.04 to 2.09 Å. At a charge of 0, it has 1 As at 1.74 Å and 1 Ga at 1.79 Å.", "The defect's own relaxation in DD-RSH-CAM gained 0.05 eV at 0, 0.14 eV at −1 and 0.05 eV at −2.", "No run was made at a positive charge, since the search stops where PBEsol shows no level of the defect's own for more holes, so such a state isn't ruled out."]}, "run_times": ["HSE06 single point, with a search for lower states, in our DFT code (54 atoms): 15 s on one H200.", "HSE06 relaxation, with a search for lower states, in our DFT code, 4 runs (54 to 55 atoms): 11 to 68 s each on one H200.", "HSE06 band edges of the host in our DFT code (2 atoms): 8 s on 16 vCPUs (AMD EPYC).", "DD-RSH-CAM single point, with a search for lower states, in our DFT code (54 atoms): 25 s on one H200.", "DD-RSH-CAM relaxation, with a search for lower states, in our DFT code, 4 runs (54 to 55 atoms): 12 to 67 s each on one H200.", "DD-RSH-CAM band edges of the host in our DFT code (2 atoms): 12 s on 16 vCPUs (AMD EPYC).", "HSE06 single point of a reference in our DFT code (2 atoms): 10 s on 8 vCPUs (AMD EPYC).", "r²SCAN single point, with a search for lower states, in our DFT code, 3 runs (54 to 55 atoms): 48 to 50 s each on 8 vCPUs (AMD EPYC).", "r²SCAN single point of a reference in our DFT code (2 atoms): 9 s on 8 vCPUs (AMD EPYC)."]}